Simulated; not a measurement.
{"formula": "HfMn2", "space_group": "P6_3/mmc", "property": "surface energy and work function", "of": {"face": "(1 0 -1 1)", "terminations": ["half a plane of Hf, with 2 Mn at 0.58 Å beneath it as cut", "half a plane of Hf, with HfMn at 0.72 Å beneath it as cut"]}, "method": {"name": "r²SCAN on a slab", "program": "dft", "known_error": "In our r²SCAN tests on four faces of Fe and Ni, work functions were 0.25 to 1.0 eV too low, and Fe's mean surface energy matched measurement; other magnets' are untested."}, "notes": ["The slab was started in the crystal's magnetic order, and no other was tried at the face.", "The surface stress is rough: in our test on one face of a metal, it went from 0.8 to 1.9 N/m with the mesh and the thickness.", "The moments are sizes, for each element's outermost atoms, however deep those lie. Each is within a sphere whose radius is about 0.4 of its atom's shortest bond, so a change in that bond at the face changes the value by that alone.", "The cut leaves half of one plane on each side, and a face that ends in a whole plane can have very different values.", "The slab's two sides differ, so its energy and stress are their means, and any pair of numbers is in the order of the terminations.", "The slab is bare and stoichiometric. A learned potential (PET-OMat) chose its cut and starting positions, from which r²SCAN relaxed it, with its middle held. A reconstruction may have been missed, and no other thickness was tried.", "The values leave out spin–orbit coupling.", "The remaining notes are on the crystal's structure and ground state.", "A non-collinear magnetic order, of which none was calculated, may be lower.", "r²SCAN can give a metal moments that are too large, or that the real one lacks, and can choose the wrong order.", "r²SCAN's large moments on Mn made several metals' volumes over 5% too large in our tests."], "caution": "The crystal's structure or ground state is in some doubt; see the notes after the results.", "structure": {"cell": {"a": 5.154, "c": 8.262}, "sites": [["Hf", "4f", "1/3", "2/3", 0.0681], ["Mn", "2a", 0, 0, 0], ["Mn", "6h", 0.8289, 0.6578, 0.25]], "relaxed_in": "r²SCAN", "starting_structure": "a measured one from the Crystallography Open Database", "slab": {"atoms": 72, "thickness_A": 11.8, "surface_cell": {"a": 9.77, "b": 10.24, "gamma": 74.2}}}, "values": {"mean_surface_energy_J_per_m2": 2.27, "work_function_eV": [4.04, 3.92], "mean_tensile_surface_stress_averaged_over_directions_N_per_m": 0.4, "outer_atoms_move_out_from_slab_middle_A": [{"Hf": -0.17}, {"Hf": -0.18}], "moment_within_spheres_of_topmost_atoms_μB": [{"Mn": 3.65}, {"Mn": 3.77}], "their_moment_within_spheres_in_the_crystal_μB": [{"Mn": 3.04}, {"Mn": 2.98}]}, "ground_state": {"method": "r²SCAN", "program": "dft", "energy_above_hull_meV_per_atom": 0, "magnetic_order": "antiferromagnetic"}, "notes_on_the_results": {"notes": ["The cut breaks 39.5 Hf–Mn (2.93 to 3.05 Å), 14.5 Mn–Mn (2.48 to 2.65 Å) and 6.2 Hf–Hf (3.01 to 3.26 Å) bonds per nm², for the two new faces together.", "Another cut of this face gives 2.29 J/m², as the mean of its two sides.", "Another cut of this face gives 2.29 J/m².", "The remaining notes are on the crystal's structure and ground state.", "Its volume ends 7% larger than in the measured structure from which it began, which is beyond the usual error.", "In its magnetic order, a distortion strains the crystal by up to 1.3% and shifts atoms by up to 0.06 Å, which is averaged out in the structure that is given."]}, "run_times": {"this_property": ["The learned potential PET-OMat, first guess at the structure, which DFT may not use (24 atoms): 10 s on 4 vCPUs (AMD EPYC).", "The learned potential PET-OMat, screening and relaxations of candidate slabs, 3 runs (at most 96 atoms): from 69 s (1 face) to 5.2 min (7 faces) on 16 vCPUs (AMD EPYC), summing to 7.9 min.", "r²SCAN relaxation in a fixed cell, 6 runs (spin-polarised, cell with vacuum): from 8.7 min (72 atoms, 16 k-points, 6 steps) to 26 min (72 atoms, 16 k-points, 7 steps) on 16 vCPUs, summing to 80 min.", "r²SCAN single point, 9 runs (spin-polarised): from 1.8 min (24 atoms, 616 k-points) to 28 min (72 atoms, 36 k-points, cell with vacuum) on 16 vCPUs, summing to 96 min.", "Together these used 49 vCPU-hours.", "These runs were for 6 cuts of its faces together."]}}